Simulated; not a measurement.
{"property": "segregation of a dopant, solute or vacancy to a planar fault", "host": "Ag", "host_structure": "fcc", "fault": "intrinsic stacking fault on (1 1 1)", "guest": "Cu on a site of Ag", "series": ["Guests on sites of Ag at the intrinsic stacking fault on (1 1 1) in fcc Ag"], "definition": "A segregation energy is that of the cell with the guest at a site, less that with it at the reference, 13.1 Å from the fault's middle. A negative one means that the fault binds the guest.", "method": "r²SCAN in VASP 6.6.1, with plane waves and PAW, in a fixed periodic cell of 132 sites, in which the faults lie 26 Å apart and the guest 10.1 Å from its images. The learned potential PET-MAD, which knows no charge, relaxed 15 starts, with the guest or its neighbours pushed off each site. r²SCAN relaxed every atom, from each ideal site, with no shake to break a start's symmetry. It took the PAW files Ag and Cu, and our own optimiser moved the atoms. Any Bader charges are critic2's, on VASP's grid, and any moments are within the PAW spheres. The plane waves had a cutoff of 370 eV, with Gaussian smearing of 0.2 eV, and energies are taken to zero width. It was relaxed on 4×4×1 k-points, and its energy is on 6×6×2. Each final structure was run with and without spin, on the coarser mesh, and the lower state kept. PBEsol and RPBE repeated the main sites as single points on r²SCAN's structures, at 370 and 370 eV. The structures were scaled by 0.987 for PBEsol and 1.026 for RPBE, which brings the pure host to that functional's own volume. There is no spin–orbit coupling, and no vibration or temperature. Neighbours are listed out to 3.54 Å, or to 1.22 times the nearest one's distance if that is more. The clean fault's and the perfect crystal's values are from smaller cells, with their own meshes and cutoffs.", "known_errors": "No segregation energy has been checked directly. The changes that they imply in an intrinsic fault's energy missed their check against four measured alloys of Cu and Ag, with 5 to 10% of solute: all fell, as measured, but the median error was 75% (8 mJ/m²), and the three of Cu fell too far. Wider or longer cells, or denser k-meshes, moved the energies of ten substitutional solutes in nonmagnetic elemental metals by 0.005 eV (5%) on average, and at most by 0.02. Larger cells weren't tried in compounds. A search with three times the starts and no symmetry changed one of 13 cases drawn at random, none of them an interstitial, by over 0.01 eV. That was Ni in TiN, by 0.06, which can leave its site in several directions. A metal's expansion is an estimate, corrected by the finer mesh's stress and a guessed stiffness, and can differ by 0.05 Å from its relaxed structure's. Any checks and tests that are quoted were made in another program, our DFT code, on like cells. On six nonmagnetic solutes in metals, the two programs' segregation energies differed on average by 0.005 eV (6%) in r²SCAN, and 0.006 (9%) in PBEsol and RPBE.", "segregation_energy_on_the_site_nearest_the_fault's_middle_eV": {"r2SCAN": 0.007, "PBEsol": 0.006, "RPBE": 0.005}, "agreement": "Every method is within 0.01 of zero.", "lowest_site_near_the_fault": {"height_ang": -5.94, "segregation_energy_eV": {"r2SCAN": 0.001, "PBEsol": 0.0, "RPBE": 0.0}}, "sites": [{"height_ang": -1.19, "segregation_energy_eV": {"r2SCAN": 0.007, "PBEsol": 0.006, "RPBE": 0.005}, "r2SCAN": {"without_the_guest": {"stacking": "hexagonal", "neighbours_ang": "9 Ag at 2.905, 3 Ag at 2.912"}, "neighbours_ang": "3 Ag at 2.850, 6 Ag at 2.861, 3 Ag at 2.869", "move_off_the_site_ang": 0.01, "bader_charge_e": 0.1, "segregation_on_the_coarser_mesh_eV": 0.007}}, {"height_ang": -3.57, "segregation_energy_eV": {"r2SCAN": 0.004, "PBEsol": 0.003, "RPBE": 0.003}, "r2SCAN": {"without_the_guest": {"stacking": "cubic", "neighbours_ang": "12 Ag at 2.905"}, "neighbours_ang": "3 Ag at 2.852, 9 Ag at 2.860", "move_off_the_site_ang": 0.01, "bader_charge_e": 0.1, "segregation_on_the_coarser_mesh_eV": 0.004}}, {"height_ang": -5.94, "segregation_energy_eV": {"r2SCAN": 0.001, "PBEsol": 0.0, "RPBE": 0.0}, "r2SCAN": {"without_the_guest": {"stacking": "cubic", "neighbours_ang": "12 Ag at 2.904"}, "neighbours_ang": "6 Ag at 2.852, 6 Ag at 2.862", "move_off_the_site_ang": 0.0, "bader_charge_e": 0.1, "segregation_on_the_coarser_mesh_eV": 0.0}}, {"height_ang": -10.68, "segregation_energy_eV": {"r2SCAN": 0.001}, "r2SCAN": {"without_the_guest": {"stacking": "cubic", "neighbours_ang": "12 Ag at 2.904"}, "neighbours_ang": "3 Ag at 2.846, 9 Ag at 2.860", "move_off_the_site_ang": 0.01, "bader_charge_e": 0.1, "segregation_on_the_coarser_mesh_eV": 0.0}}, {"height_ang": -13.05, "role": "the reference", "stands_at_eV": 0.0, "r2SCAN": {"without_the_guest": {"stacking": "cubic", "neighbours_ang": "12 Ag at 2.904"}, "neighbours_ang": "6 Ag at 2.853, 6 Ag at 2.861", "move_off_the_site_ang": 0.0, "bader_charge_e": 0.1}}], "change_in_the_fault's_energy_for_each_percent_of_those_sites_mJ_per_m2": {"about": "It's an estimate for dilute guests spread at random, with no segregation. One part sums the energies on the 6 atomic planes of Ag nearest the fault, and is uncertain by about 0.7, from the reference alone. The other is from the clean fault's energies in our DFT code under biaxial strains of ±2%, as each per cent changes the lattice by −0.101%, taken as alike along all axes.", "r2SCAN": 0.3, "its_parts": {"from_the_sites": 0.5, "from_the_lattice": -0.2}}, "relaxation_volume_at_the_reference_from_the_cell's_pressure_r2SCAN_ang3": -5.2, "clean_fault_r2SCAN": {"energy_mJ_per_m2": 19.3, "expansion_along_the_normal_ang": 0.02, "volume_for_each_site_ang3": 17.33}, "perfect_crystal_r2SCAN": {"space_group": "Fm-3m (225)", "unstrained_cell_to_which_the_indices_refer": {"a_ang": 4.106, "b_ang": 4.106, "c_ang": 4.106, "alpha": 90.0, "beta": 90.0, "gamma": 90.0}, "bulk_modulus_at_fixed_shape_and_sites_GPa": 103}, "structures_r2SCAN": {"about": "The atoms are those nearest the guest, in Å from it, with z along the fault's normal.", "cell_ang": [[8.711, -5.029, 0.0], [0.0, 10.058, 0.0], [0.0, 0.0, 26.105]], "at_a_height_of_-1.19_ang": ["Cu 0.000 0.000 0.000", "Ag 1.430 0.825 -2.323", "Ag 0.000 -1.651 -2.323", "Ag -1.430 0.825 -2.323", "Ag 1.425 2.481 0.010", "Ag 2.861 -0.006 0.010", "Ag -1.436 -2.475 0.010", "Ag 1.436 -2.475 0.010", "Ag -2.861 -0.006 0.010", "Ag -1.425 2.481 0.010", "Ag 1.430 0.825 2.347", "Ag 0.000 -1.651 2.347", "Ag -1.430 0.825 2.347", "Ag -2.912 -1.681 -2.364", "Ag 2.912 -1.681 -2.364", "Ag 0.000 3.362 -2.364", "Ag -2.910 -1.680 2.388", "Ag 2.910 -1.680 2.388", "Ag 0.000 3.360 2.388", "Ag 0.000 0.000 4.750", "Ag -1.450 -0.837 -4.719", "Ag 0.000 1.675 -4.719", "Ag 1.450 -0.837 -4.719", "Ag 2.894 3.349 -2.357", "Ag 4.347 0.832 -2.357", "Ag -1.453 -4.181 -2.357", "Ag 1.453 -4.181 -2.357", "Ag -4.347 0.832 -2.357", "Ag -2.894 3.349 -2.357", "Ag 4.351 2.512 0.010"], "at_the_reference": ["Cu 0.000 0.000 0.000", "Ag 1.428 0.825 -2.328", "Ag -1.428 -0.825 2.328", "Ag 1.428 -0.825 2.328", "Ag 0.000 -1.649 -2.328", "Ag 0.000 1.649 2.328", "Ag -1.428 0.825 -2.328", "Ag 1.431 2.478 0.000", "Ag 2.861 0.000 0.000", "Ag -1.431 -2.478 0.000", "Ag 1.431 -2.478 0.000", "Ag -2.861 0.000 0.000", "Ag -1.431 2.478 0.000", "Ag 2.910 1.680 2.369", "Ag -2.910 -1.680 -2.369", "Ag 0.000 -3.360 2.369", "Ag 2.910 -1.680 -2.369", "Ag -2.910 1.680 2.369", "Ag 0.000 3.360 -2.369", "Ag 1.450 0.837 4.725", "Ag -1.450 -0.837 -4.725", "Ag 0.000 -1.675 4.725", "Ag 1.450 -0.837 -4.725", "Ag -1.450 0.837 4.725", "Ag 0.000 1.675 -4.725", "Ag -4.347 -0.833 2.362", "Ag 2.895 3.348 -2.362", "Ag -2.895 -3.348 2.362", "Ag 4.347 0.833 -2.362", "Ag -1.452 -4.181 -2.362"]}, "run_times": ["r²SCAN relaxation of the perfect crystal, in VASP (1 atoms): 360 s on 16 vCPUs (AMD EPYC).", "r²SCAN relaxation of a fault, with single points of it and of the perfect crystal, in VASP (11 atoms): 1,872 s on 32 vCPUs (AMD EPYC).", "a search of a guest's sites and forms on the learned potential PET-MAD (132 atoms): 60 s on 16 vCPUs (AMD EPYC).", "r²SCAN runs of the wide cell without a guest, in VASP, 2 runs (132 atoms): 2,886 to 11,358 s each on 32 vCPUs (AMD EPYC, Intel Xeon).", "r²SCAN relaxation and single point of a guest at one site, in VASP, 5 runs (132 atoms): 13,216 to 26,028 s each on 32 vCPUs (AMD EPYC, Intel Xeon).", "PBEsol search for the perfect crystal's volume, in VASP (1 atoms): 79 s on 16 vCPUs (AMD EPYC).", "PBEsol single points on r²SCAN's structures, in VASP, 4 runs (132 atoms): 2,411 to 4,692 s each on 32 vCPUs (AMD EPYC, Intel Xeon).", "RPBE search for the perfect crystal's volume, in VASP (1 atoms): 108 s on 16 vCPUs (AMD EPYC).", "RPBE single points on r²SCAN's structures, in VASP, 4 runs (132 atoms): 3,155 to 5,673 s each on 32 vCPUs (AMD EPYC)."]}